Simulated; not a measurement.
{"formula": "CaAg2Au4Ga", "space_group": "R-3m", "property": "optical response and colour of a metal", "method": {"name": "r²SCAN", "program": "dft", "known_error": "In our tests on 21 metals, its reflectance near 633 nm missed the measured one by 4 percentage points in the median, but by 19 to 28 in copper, TiN and AuAl₂, and in an earlier test by 38 in VN."}, "notes": ["The spectrum is that of independent particles, without local fields or spin–orbit coupling. The free electrons' damping isn't calculated, but taken as 0.1 eV. The transitions between bands are smeared by 0.1 eV, and their lifetimes, which would smooth peaks and dips, are left out.", "A reflectance is a flat surface's at normal incidence, and the colour is that of its mirror reflection in daylight. They and ε are means over polarisations. The film is free-standing and has that mean ε, and the sunlight is AM1.5G. The sphere is far smaller than the wavelength, and a value for a range is a mean over photon energy.", "r²SCAN puts the filled d bands of Ag and Au too high, so any transitions from them begin too low, in a true metal by some tenths of an eV.", "The lowest plasmon is taken as the first energy at which ε₁ rises through zero with an ε₂ under 2, or under 5 if that zero is sharp. The strongest peak of energy loss can lie far higher. Over 8 eV ε₁ often grazes zero, so the plasmon can be many eV wide, and another zero could have counted. Its energy hasn't been tested against measurement."], "structure": {"cell": {"a": 4.749, "c": 22.813}, "sites": [["Ca", "3a", 0, 0, 0], ["Ag", "6c", 0, 0, 0.259], ["Au", "6c", 0, 0, 0.1346], ["Au", "6c", 0, 0, 0.3884], ["Ga", "3b", 0, 0, 0.5]], "relaxed_in": "r²SCAN", "starting_structure": "a calculated one from the Alexandria database"}, "values": {"unscreened_plasma_energy_of_free_electrons_eV": 5.83, "least_unscreened_plasma_energy_over_polarisations_eV": 4.76, "polarisation_of_plasmon_and_onset": "across c", "lowest_plasmon_eV": 11.3, "interband_onset_eV": null, "reflectance_percent": {"450 nm": 73, "550 nm": 72, "633 nm": 73, "650 nm": 73}, "permittivity_at_633_nm": {"ε1": -17, "ε2": 19}, "interband_ε2": {"0.5 eV": 59, "0.75 eV": 70, "1 eV": 45, "1.25 eV": 35, "1.5 eV": 30, "2 eV": 18, "3 eV": 5.5, "5 eV": 4.5}, "plasmonic_quality_−ε1/ε2_at_633_nm": 0.87, "colour_CIELAB": {"L*": 88, "a*": 0, "b*": 0, "C*": 0}, "sunlight_absorbed_by_an_opaque_piece_percent": 26, "daylight_through_a_10_nm_film_percent": 23, "width_of_hyperbolic_range_eV": 0.0, "absorption_of_a_small_sphere_in_water_um2_per_um3": {"400 to 700 nm": 17, "700 to 1350 nm": 3.3}, "mean_interband_ε2_from_800_to_2500_nm": 48}, "ground_state": {"method": "r²SCAN", "program": "dft", "energy_above_hull_meV_per_atom": 118, "magnetic_order": "none"}, "notes_on_the_results": {"notes": ["The free electrons' plasma energy is 5.83 eV (6.3 across c and 4.8 along c). The plasmon is given for light polarised across c, where the crystal conducts best. That polarisation's ε₁ first rises through zero at 4.62 eV, but with an ε₂ of 4.2 that is too damped to count as a plasmon. With such a loss a zero counts only if its width is under a fifth of its energy, and this one's width is more than that energy. The lowest zero that is sharp, or has little loss, is the plasmon at 11.30 eV.", "Up to 8 eV, the mean ε₂ of the transitions between bands has local peaks of 73 at 0.7 eV and 4.8 at 5.3 eV. For light polarised across c, the ε₂ of the transitions between bands is already over 1 at 0.3 eV, the lowest energy that is looked at, so no onset is given. A clear window, in which it stays under 1 just above the plasmon, is looked for only where the plasmon lies under 5 eV.", "Between 0.5 and 5 eV, a small sphere of it in water absorbs with its most prominent peak at 3.64 eV, where its cross-section for each volume is 100 μm² per μm³ and ε is −3.2 + 3.6i. The sphere's plasmon needs ε₁ near −3.5 and a small ε₂.", "From 4.62 eV to 5.48 eV, ε₁ is negative for one polarisation and positive for another, and that is the widest of several such stretches. But to count as hyperbolic it has to be larger in size than ε₂ in both, and no such range is 0.05 eV wide. Within that stretch it comes nearest at 4.95 eV, where ε is 0.40 + 4.6i across c and −0.38 + 4.3i along c."]}, "run_times": {"this_property": ["r²SCAN single point with independent-particle optics (8 atoms, 500 k-points, 119 bands, k·p interpolation between the k-points): 85 s on 4 vCPUs (Intel Xeon)."]}}